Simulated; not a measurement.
{"series": "O atoms through sheets with a six-atom hole (one ring) whose 6 rim atoms each carry one H", "what_changes": "the sheet", "about": "These values are gathered from the members' own records, and the series may have further members that aren't given here. A pair of members is compared in the methods that have both. The methods disagree on it if two put it in opposite orders, each by more than any stated margin, and it's otherwise too close to tell if one is within that margin. Signs are counted likewise. A percentage is null where the mean size is within the margin. Agreement between methods doesn't show that they're right.", "quantities": [{"quantity": "the atom's binding energy in the deepest minimum that was found at the opening with the sheet's atoms in their places, from the free atom (positive where it binds), in eV", "methods_and_checks": ["Plane-wave PAW DFT in VASP 6.6.1, on a neutral, free-standing sheet. r²SCAN+rVV10 (in TaS₂ and NbS₂, rev-vdW-DF2) relaxed the minima and paths, which the learned potential PET-MAD-S 1.6 proposed, and the other functionals are single points at its structures. Energies are static, with no zero-point terms. This kind missed its only measured barrier: r²SCAN+rVV10 gives 4.2 eV for H through flat graphene, four times the 1.0 eV that one lab infers for it (Sun et al., arXiv:1912.09220), perhaps of another process. H's binding to graphene is within 3% of a value inferred from its lifetime on graphite, and Si's bond in graphene's vacancy within 4% of its imaged length. Six of seven observed sites or moments are right. The exception is H on h-BN, which is seen on B in a thin film, and here rests unbonded. Nothing is checked for the chalcogenides, or for a barrier at a defect. The search can miss a lower path or minimum. Two random cases that were searched again, harder and from another seed, gave the same within 1 meV, which is too few to say how often. The cell's size is still untested for atoms. The other functionals are at the main one's lattice constant, so part of their spread is strain. In graphene and h-BN, RPBE gains about 0.8 eV for each Å by which the sheet's bonds lengthen in all, which can be most of a low barrier, and rev-vdW-DF2 a third of that. "], "members": [{"member": "graphene", "note": "In r²SCAN+rVV10 a minimum with an atom of the sheet out of its place lies 1.65 eV deeper.", "r²SCAN+rVV10": 2.61, "HSE06+D3(BJ)": 2.46, "rev-vdW-DF2": 2.98, "RPBE+D3(0)": 2.67}, {"member": "monolayer h-BN", "note": "In r²SCAN+rVV10 a minimum with an atom of the sheet out of its place lies 4.24 eV deeper.", "r²SCAN+rVV10": 1.97, "HSE06+D3(BJ)": 1.81, "rev-vdW-DF2": 2.39, "RPBE+D3(0)": 2.12}], "agreement": {"margin": 0.1, "all methods": {"on_each_member's_sign": {"agree": 2, "disagree": 0}, "on_each_pair's_order": {"agree": 1, "disagree": 0}}, "HSE06+D3(BJ) against r²SCAN+rVV10": {"on_each_member's_sign": {"agree": 2, "disagree": 0}, "on_each_pair's_order": {"agree": 1, "disagree": 0}, "mean_difference": -0.155, "mean_absolute_difference_as_percent_of_the_mean_size": 6.8, "mean_absolute_difference_in_changes_between_members_as_percent_of_their_mean_size": 1.6}, "rev-vdW-DF2 against r²SCAN+rVV10": {"on_each_member's_sign": {"agree": 2, "disagree": 0}, "on_each_pair's_order": {"agree": 1, "disagree": 0}, "mean_difference": 0.395, "mean_absolute_difference_as_percent_of_the_mean_size": 17.2, "mean_absolute_difference_in_changes_between_members_as_percent_of_their_mean_size": 7.8}, "RPBE+D3(0) against r²SCAN+rVV10": {"on_each_member's_sign": {"agree": 2, "disagree": 0}, "on_each_pair's_order": {"agree": 1, "disagree": 0}, "mean_difference": 0.105, "mean_absolute_difference_as_percent_of_the_mean_size": 4.6, "mean_absolute_difference_in_changes_between_members_as_percent_of_their_mean_size": 14.1}}}]}